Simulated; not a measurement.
{"formula": "Ba6Sr3Pt", "space_group": "Cmcm", "property": "relaxed structure and formation energy", "method": {"name": "r²SCAN", "program": "our DFT code", "known_error": "On alloys and other crystals with few anions or none in our tests, it missed measured formation enthalpies by 0.05 eV per atom and volumes by 1.5% on average. Its competing phases and elements may have used any of our builds. Put on one zero, their energies agreed within 0.13 meV per atom in nine of ten, but about one magnetic run in fifty ended in another state."}, "notes": ["A learned potential took the relaxation's first steps, and DFT finished it. No distortion of lower symmetry was looked for, except any that an order of spins or orbitals brings, so the crystal may be unstable against one.", "The values with spin–orbit coupling rest on a further run, with no atom moved and the spins started along c. All the others leave it out. In our tests on six compounds, our DFT code and VASP differed by 0.01 eV per atom on average in the coupling's effect on the formation energy.", "The hull is built from a list of measured and predicted phases of these elements, in the same method. Most of those were relaxed by a learned potential and then loosely by DFT, which in a few left the potential's cell as it was.", "In our tests the cohesive energies of 22 transition metals missed by 0.4 eV per atom on average, and a compound carries its elements' errors in proportion.", "The states at the Fermi level are averaged over about 0.1 eV.", "A label such as Ba1 counts that element's sites, in the structure's order.", "The formation energy is relative to bcc Ba, fcc Sr (ferromagnetic in r²SCAN, unlike the real metal; the moments lower that metal by about 8 meV per Sr atom) and fcc Pt.", "Our list of phases has no other structure of this formula, so none was compared.", "r²SCAN can give a metal moments that are too large, or that the real one lacks, and can choose the wrong order."], "caution": "Some of these results are doubtful; see the notes after them.", "values": {"formation_energy_eV_per_atom": -0.232, "energy_above_hull_meV_per_atom": 16, "cohesive_energy_eV_per_atom": 2.56, "band_gap_eV": 0.0, "states_at_fermi_level_per_eV_per_atom": 0.81, "unenhanced_sommerfeld_coefficient_mJ_per_K2_per_mol_of_atoms": 1.91, "density_g_per_cm3": 3.67, "volume_Å3_per_atom": 58.05, "magnetic_order": "ferrimagnetic", "kind_of_order_is_decided_in_this_method": false, "net_moment_μB_per_formula_unit": 0.11, "formation_energy_with_spin_orbit_eV_per_atom": -0.219, "band_gap_with_spin_orbit_eV": 0.0, "states_at_fermi_level_with_spin_orbit_per_eV_per_atom": 0.81, "dimensions_of_bonding": 3, "is_polar": false, "nearest_neighbours_Å": {"Sr–Pt": 3.03, "Ba–Pt": 3.09, "Ba–Sr": 4.31}, "neighbours": {"Ba1": "1 Pt at 3.12 Å, 6 Ba (2 at 4.38, 2 at 4.43 and 2 at 4.57 Å) and 6 Sr (2 at 4.53 and 4 at 4.57 Å)", "Ba2": "2 Pt at 3.20 Å (178° apart), 8 Ba (2 at 4.43, 4 at 4.44 and 2 at 4.60 Å) and 4 Sr (2 at 4.44 and 2 at 4.57 Å)", "Ba3": "1 Pt at 3.09 Å, 4 Sr (1 at 4.34, 2 at 4.56 and 1 at 4.58 Å) and 8 Ba at 4.38 to 4.70 Å", "Ba4": "6 Sr at 4.31 to 4.56 Å and 6 Ba at 4.37 to 4.62 Å [cuboctahedron]", "Sr1": "1 Pt at 3.03 Å and 10 Ba at 4.34 to 4.56 Å", "Sr2": "10 Ba at 4.31 to 4.58 Å and 2 Sr at 4.38 Å [cuboctahedron]", "Pt": "1 Sr at 3.03 Å and 5 Ba (2 at 3.09, 1 at 3.12 and 2 at 3.20 Å)"}, "lowest_mixture_of_other_formulas": [{"formula": "Ba13Sr2", "space_group": "P-1", "share_of_atoms": 0.482, "formation_energy_eV_per_atom": -0.022, "structure_is_from": "Alexandria"}, {"formula": "Sr6Pt", "space_group": "Pnma", "share_of_atoms": 0.275, "formation_energy_eV_per_atom": -0.349, "structure_is_from": "Alexandria"}, {"formula": "Ba3Pt", "space_group": "R-3", "share_of_atoms": 0.243, "formation_energy_eV_per_atom": -0.579, "structure_is_from": "our own calculations"}], "energy_above_that_mixture_meV_per_atom": 16}, "structure": {"cell": {"a": 19.265, "b": 18.866, "c": 6.389}, "sites": [["Ba", "4c", 0, 0.0866, 0.25], ["Ba", "4c", 0, 0.751, 0.25], ["Ba", "8g", 0.1604, 0.2512, 0.25], ["Ba", "8g", 0.169, 0.579, 0.25], ["Sr", "4c", 0, 0.4124, 0.25], ["Sr", "8g", 0.1696, 0.9206, 0.25], ["Pt", "4c", 0, 0.2517, 0.25]], "relaxed_in": "r²SCAN", "before_relaxation": {"source": "a calculated one from the Alexandria database", "space_group": "Cmcm", "cell": {"a": 19.05, "b": 18.748, "c": 6.347}, "sites": [["Ba", "4c", 0, 0.086, 0.25], ["Ba", "4c", 0, 0.7485, 0.25], ["Ba", "8g", 0.1633, 0.252, 0.25], ["Ba", "8g", 0.1687, 0.5794, 0.25], ["Sr", "4c", 0, 0.4145, 0.25], ["Sr", "8g", 0.167, 0.9189, 0.25], ["Pt", "4c", 0, 0.2529, 0.25]]}}, "notes_on_the_results": {"notes": ["The relaxed crystal is itself among the listed phases, one from Alexandria.", "The magnetic order is undecided, since a rougher run with opposed spins, which are slight within the atomic spheres, ended near or below parallel spins and wasn't followed up.", "In its magnetic order, a distortion shifts atoms by up to 0.03 Å, which is averaged out in the structure that is given."]}, "run_times": {"relaxation_and_ground_state": ["The learned potential PET-MAD, first guess at the structure, which DFT may not use (20 atoms): 17 s on 4 vCPUs (Intel Xeon).", "Our DFT code, r²SCAN single point (20 atoms, 8 k-points, spin-polarised): 80 s on 4 vCPUs (Intel Xeon).", "Our DFT code, r²SCAN single point, 10 runs: from 17 s (20 atoms, 40 k-points, light settings) to 5.3 min (40 atoms, 16 k-points, spin-polarised, light settings) on 16 vCPUs, summing to 20 min.", "Our DFT code, r²SCAN relaxation, 7 runs: from 28 s (20 atoms, 80 k-points, 3 steps) to 8.0 min (40 atoms, 16 k-points, spin-polarised, 5 steps) on 16 vCPUs, summing to 31 min.", "Our DFT code, r²SCAN single point with band energies (40 atoms, 48 k-points, bands at 50 k-points, spin-polarised): 16 min on 16 vCPUs (Intel Xeon).", "Our DFT code, r²SCAN single point with density of states (40 atoms, 12 k-points, 96-point k-mesh for the density of states, spin-polarised): 3.7 min on 16 vCPUs (Intel Xeon).", "Our DFT code, r²SCAN+SOC single point with density of states (40 atoms, 12 k-points, 96-point k-mesh for the density of states): 13 min on 16 vCPUs (AMD EPYC).", "Together these used 22 vCPU-hours."]}}